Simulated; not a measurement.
{"guest": "Si", "face": "PtSi(011)", "about": "Si in place of Pt, from the face inwards. That bears on whether it gathers at the face of a growing film of PtSi, or is buried in it. The face was cut from the crystal with a = 5.66, b = 3.63, c = 5.97 Å, with Si outermost.", "method": "Plane-wave PAW DFT in VASP 6.6.1, with its usual datasets at 450 eV. rev-vdW-DF2 made the structures, from the proposals of the learned potential PET-MAD. RPBE, BEEF-vdW and r²SCAN+rVV10 are single points on those, with all lengths scaled to each one's own lattice. The face is an ideal one, in a small cell with no other defect, and energies are electronic unless they say otherwise. The slab is Pt32Si32, 11.3 Å thick with its lowest 20 atoms held, in a cell of 0.79 nm² by 24.9 Å. Its k-mesh is 3×3 for structures and 4×4 shifted for energies, which are extrapolated from a Gaussian smearing of 0.2 eV, and have a dipole correction. The slab's runs have no spin, and each state was tested for a magnet from one start in rev-vdW-DF2. As the clean slab relaxed, an atom moved by 0.34 Å from the ideal cut. Against rev-vdW-DF2's, lengths are +0.7% in RPBE, +0.5% in BEEF-vdW, -0.5% in r²SCAN+rVV10. The guest is counted from solid Si, and the atom that it replaces from solid Pt, which needn't be in equilibrium with this compound.", "search": "One Pt atom was replaced in each of 2 of its planes. At each site, PET-MAD relaxed 32 starts up to 1.5 Å off the site, and DFT the lowest one or two that stayed within 2.4 Å of it and left the other atoms on theirs. Any structure in which whole planes of the film had slid was set aside, even if lower, since these values are for the unfaulted film. The guest may be lower between the atoms, on top of the face, or where a neighbour has filled the site, none of which is sought here, and nor is any barrier.", "known_errors": ["Our check against measurements, mostly quoted ones, had only lone atoms in pure metals, with no halogen and only two on a lattice site. It added the interstitials' zero-point energies. For the deepest H's energy against the enthalpy of solution in the bulk, in 14 cases (H), rev-vdW-DF2 was off by a mean 0.11 eV (24% of their mean size), and by 21% in the changes between them, which met our mark. The first figure is 42% in RPBE, 52% in BEEF-vdW and 23% in r²SCAN+rVV10. For the face's state against the deepest, beside the enthalpy of segregation, in 15 cases (C, S, Si and H), rev-vdW-DF2 was off by a mean 0.29 eV (23% of their mean size), and by 56% in the changes between them, which missed our mark. The first figure is 25% in RPBE, 25% in BEEF-vdW and 30% in r²SCAN+rVV10. Those on a lattice site were off by 0.70 eV (50%) and 0.75 eV (79%), against measurements that we had marked beforehand as weak.", "In random samples, the differences between a case's states and tops moved by a mean 0.01 eV (1% of their mean size) and at most 0.10 eV, in 174 cases, with two more k-points each way in rev-vdW-DF2. Lone atoms' formation energies then moved by a mean 0.01 eV (1% of their mean size) and at most 0.14 eV, in 171 cases. The Bader charges' grid wasn't tested.", "Our DFT code, a second code with its own datasets, differed on the energies between states and tops by a mean 0.02 eV (1% of their mean size) and at most 0.14 eV, in 122 cases, and in r²SCAN+rVV10 by a mean 0.02 eV (1% of their mean size) and at most 0.15 eV, in 122 cases. It didn't repeat the formation energies.", "On lattice sites, a larger slab moved those differences in rev-vdW-DF2 by a mean 0.11 eV (13% of their mean size) and at most 0.53 eV, in 18 cases, and the formation energies by a mean 0.09 eV (5% of their mean size) and at most 0.59 eV, in 20 cases.", "Between the atoms, a larger slab moved those differences in rev-vdW-DF2 by a mean 0.08 eV (4% of their mean size) and at most 0.37 eV, in 9 cases, and the formation energies by a mean 0.05 eV (4% of their mean size) and at most 0.20 eV, in 9 cases.", "With three times the starts, on the same potential, 1 of 119 states and 1 of 15 tops were new or over 0.05 eV lower."], "sites": [{"site_under_the_outermost_atoms_Å": 1.0, "the_guest_lies": "beside or over the vacancy, rather than in it", "formation_energy_eV": {"rev-vdW-DF2": 2.04, "RPBE": 2.22, "BEEF-vdW": 2.2, "r²SCAN+rVV10": 2.33, "range": "0.29 eV, 13% of their mean size", "signs": "agree"}, "energy_over_that_at_4.0_Å_eV": {"rev-vdW-DF2": -0.71, "RPBE": -0.5, "BEEF-vdW": -0.5, "r²SCAN+rVV10": -0.78, "range": "0.28 eV, 45% of their mean size", "signs": "agree"}, "in_rev-vdW-DF2": {"move_off_the_site_Å": 1.1, "height_over_the_clean_face's_outermost_atoms_Å": -0.1, "nearest_neighbours_Å": {"Pt": [2.43, 2.63], "Si": [2.51, 2.64, 2.85]}, "bader_charge_e": 0.52, "largest_move_of_a_film_atom_Å": 0.49, "it_and_its_neighbours_Å": "Si 0.00 0.00 -0.10; Pt 1.88 1.17 -1.10; Si 0.45 -2.45 -0.35; Pt -2.32 0.94 -0.92; Si -0.28 1.77 -2.03; Si 1.88 -1.10 -1.94"}}, {"site_under_the_outermost_atoms_Å": 4.0, "the_guest_lies": "in the site", "formation_energy_eV": {"rev-vdW-DF2": 2.74, "RPBE": 2.72, "BEEF-vdW": 2.7, "r²SCAN+rVV10": 3.11, "range": "0.41 eV, 15% of their mean size", "signs": "agree"}, "in_rev-vdW-DF2": {"move_off_the_site_Å": 0.27, "height_over_the_clean_face's_outermost_atoms_Å": -3.98, "nearest_neighbours_Å": {"Si": [2.35, 2.37, 2.42, 2.5, 2.81], "Pt": [2.53]}, "bader_charge_e": 0.36, "largest_move_of_a_film_atom_Å": 0.34, "it_and_its_neighbours_Å": "Si 0.00 0.00 -3.98; Si 2.10 -0.38 -2.98; Si 0.58 0.77 -6.14; Si -0.33 2.19 -3.00; Si 0.80 -2.08 -5.11; Pt -1.42 -2.09 -4.03; Si -2.56 -0.25 -5.10"}}], "run_times": ["rev-vdW-DF2 single points on a crystal at several volumes in VASP, 3 runs (1 to 8 atoms): 353 to 790 s each on 16 vCPUs (AMD EPYC, Intel Xeon).", "RPBE single points on a crystal at several volumes in VASP, 3 runs (1 to 8 atoms): 21 to 208 s each on 16 vCPUs (AMD EPYC).", "BEEF-vdW single points on a crystal at several volumes in VASP, 3 runs (1 to 8 atoms): 395 to 862 s each on 16 vCPUs (AMD EPYC).", "r²SCAN+rVV10 single points on a crystal at several volumes in VASP, 3 runs (1 to 8 atoms): 132 to 845 s each on 16 vCPUs (AMD EPYC).", "a search with the learned potential PET-MAD, 3 runs (64 atoms): 49 to 83 s each on 16 vCPUs (AMD EPYC, Intel Xeon).", "rev-vdW-DF2 relaxation of a slab in VASP, with the learned potential PET-MAD choosing the steps, 6 runs (64 atoms): 741 to 1,359 s each on 16 vCPUs (AMD EPYC, Intel Xeon).", "rev-vdW-DF2 single point on a slab in VASP, with Bader's charges by critic2, 3 runs (64 atoms): 265 to 394 s each on 16 vCPUs (AMD EPYC).", "RPBE, BEEF-vdW and r²SCAN+rVV10 single points on a slab in VASP, 3 runs (64 atoms): 1,695 to 2,359 s each on 16 vCPUs (AMD EPYC, Intel Xeon).", "rev-vdW-DF2 test for spin in VASP, 3 runs (64 atoms): 1,245 to 7,626 s each on 16 vCPUs (AMD EPYC)."]}